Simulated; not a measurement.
{"formula": "Sr5ZnGa6S15", "space_group": "Ama2", "property": "relaxed structure and formation energy", "method": {"name": "r²SCAN", "program": "dft", "known_error": "On compounds other than oxides and halides in our tests, it missed measured formation enthalpies by 0.06 eV per atom and volumes by 1.6% on average. Its competing phases and elements may have used any of our builds. Put on one zero, their energies agreed within 0.13 meV per atom in nine of ten, but about one magnetic run in fifty ended in another state."}, "notes": ["A learned potential took the relaxation's first steps, and DFT finished it. No distortion of lower symmetry was looked for, except any that an order of spins or orbitals brings, so the crystal may be unstable against one.", "The hull is built from a list of measured and predicted phases of these elements, in the same method. Most of those were relaxed by a learned potential and then loosely by DFT, which in a few left the potential's cell as it was.", "A label such as Sr1 counts that element's sites, in the structure's order.", "Our list of phases has no other structure of this formula, so none was compared.", "The gap in r²SCAN is typically 20 to 30% too narrow, by our tests."], "structure": {"cell": {"a": 22.425, "b": 18.333, "c": 6.209}, "sites": [["Sr", "4b", 0.25, 0.1507, 0], ["Sr", "8c", 0.111, 0.365, 0.0829], ["Sr", "8c", 0.112, 0.1484, 0.533], ["Zn", "4a", 0, 0, 0.0684], ["Ga", "4b", 0.25, 0.3055, 0.4685], ["Ga", "4b", 0.25, 0.4682, 0.1266], ["Ga", "8c", 0.0285, 0.1937, 0.0105], ["Ga", "8c", 0.1597, 0.4657, 0.6057], ["S", "4b", 0.25, 0.0058, 0.2698], ["S", "4b", 0.25, 0.1835, 0.5057], ["S", "4b", 0.25, 0.3449, 0.1094], ["S", "8c", 0.0014, 0.0962, 0.8228], ["S", "8c", 0.0051, 0.3039, 0.8559], ["S", "8c", 0.0834, 0.0027, 0.3034], ["S", "8c", 0.1289, 0.2013, 0.0522], ["S", "8c", 0.1582, 0.3428, 0.5858], ["S", "8c", 0.1677, 0.018, 0.7752]], "relaxed_in": "r²SCAN", "before_relaxation": {"source": "a calculated one from the Open Quantum Materials Database", "space_group": "Ama2", "cell": {"a": 22.514, "b": 18.36, "c": 6.218}, "sites": [["Sr", "4b", 0.25, 0.1507, 0], ["Sr", "8c", 0.1113, 0.3643, 0.0843], ["Sr", "8c", 0.1129, 0.1483, 0.5318], ["Zn", "4a", 0, 0, 0.0686], ["Ga", "4b", 0.25, 0.3048, 0.4679], ["Ga", "4b", 0.25, 0.4681, 0.1269], ["Ga", "8c", 0.0286, 0.1935, 0.0112], ["Ga", "8c", 0.1595, 0.4653, 0.6061], ["S", "4b", 0.25, 0.0066, 0.2684], ["S", "4b", 0.25, 0.1821, 0.5065], ["S", "4b", 0.25, 0.3443, 0.1062], ["S", "8c", 0.0017, 0.0962, 0.8193], ["S", "8c", 0.0044, 0.305, 0.8605], ["S", "8c", 0.0832, 0.0023, 0.307], ["S", "8c", 0.1293, 0.2015, 0.053], ["S", "8c", 0.1576, 0.3418, 0.5845], ["S", "8c", 0.1671, 0.0182, 0.7741]]}}, "values": {"formation_energy_eV_per_atom": -1.482, "energy_above_hull_meV_per_atom": 28, "cohesive_energy_eV_per_atom": 4.14, "band_gap_eV": 3.01, "gap_is_direct": true, "least_direct_gap_eV": 3.01, "density_g_per_cm3": 3.65, "volume_Å3_per_atom": 23.64, "magnetic_order": "none", "dimensions_of_bonding": 3, "is_polar": true, "nearest_neighbours_Å": {"Ga–S": 2.21, "Zn–S": 2.33, "Sr–S": 2.89}, "neighbours": {"Sr1": "8 S at 2.89 to 3.62 Å", "Sr2": "8 S at 2.98 to 3.32 Å", "Sr3": "8 S at 2.98 to 3.73 Å and 1 Ga at 3.60 Å [1 more S at 4.23 Å]", "Zn": "4 S (2 at 2.33 and 2 at 2.37 Å) [ZnS₄ tetrahedron, angles 98 to 115°]", "Ga1, Ga2 and Ga4": "4 S at 2.21 to 2.38 Å [GaS₄ tetrahedron, angles 101 to 128°]", "Ga3": "4 S (1 at 2.22, 2 at 2.27 and 1 at 2.30 Å) [GaS₄ tetrahedron, angles 103 to 115°]", "S1": "3 Ga (1 at 2.32 and 2 at 2.38 Å) and 1 Sr at 3.14 Å", "S2 and S7": "1 Ga at 2.25 to 2.27 Å and 4 Sr at 2.89 to 3.39 Å", "S3 and S8": "2 Ga at 2.26 to 2.34 Å (105 to 108° apart) and 3 Sr (2 at 3.14 to 3.32 and 1 at 3.62 to 3.73 Å)", "S4 and S6": "1 Ga at 2.21 to 2.22 Å, 1 Zn at 2.33 to 2.37 Å (Ga–S–Zn 105 to 106°) and 2 Sr at 3.01 to 3.21 Å", "S5": "2 Ga at 2.27 and 2.30 Å (119° apart) and 2 Sr at 2.98 Å", "S9": "2 Ga at 2.26 and 2.27 Å (105° apart) and 3 Sr (1 at 3.09, 1 at 3.30 and 1 at 3.36 Å)"}, "shortest_distances_of_other_pairs_Å": {"Ga–Ga": 3.6, "Zn–Ga": 3.63}, "lowest_mixture_of_other_formulas": [{"formula": "SrGa2S4", "space_group": "Fddd", "share_of_atoms": 0.778, "formation_energy_eV_per_atom": -1.379, "structure_is_from": "the Materials Project"}, {"formula": "SrS", "space_group": "Fm-3m", "share_of_atoms": 0.148, "formation_energy_eV_per_atom": -2.464, "structure_is_from": "the Materials Project"}, {"formula": "ZnS", "space_group": "F-43m", "share_of_atoms": 0.074, "formation_energy_eV_per_atom": -0.982, "structure_is_from": "the Materials Project"}], "energy_above_that_mixture_meV_per_atom": 28}, "notes_on_the_results": {"notes": ["Through its 8 S, Sr1 shares faces with 2 Sr, edges with 4 Sr and 4 Ga, and corners with 4 Sr and 5 Ga. Through its 8 S, Sr2 shares edges with 5 Sr and 5 Ga, and corners with 4 Sr, 2 Zn and 3 Ga. Through its 8 S, Sr3 shares a face with 1 Sr, edges with 5 Sr and 3 Ga, and corners with 3 Sr, 2 Zn and 5 Ga. Through its 4 S, Zn shares corners with 8 Sr and 4 Ga. Through its 4 S, each Ga shares edges with 3 to 5 Sr, and corners with 3 to 4 Sr, 0 to 1 Zn and 2 to 5 Ga (Ga–S–Ga 105 to 119°).", "The formation energy is relative to fcc Sr (ferromagnetic in r²SCAN, unlike the real metal; the moments lower that metal by about 8 meV per Sr atom), hcp Zn, α-Ga and orthorhombic S₈.", "No moments survive from a start with parallel spins.", "The band gap is direct, at Γ."]}, "run_times": {"relaxation_and_ground_state": ["The learned potential PET-MAD, first guess at the structure, which DFT may not use (54 atoms): 14 s on 4 vCPUs (AMD EPYC).", "r²SCAN single point, 2 runs (54 atoms): 49 s (12 k-points, spin-polarised) and 86 s (40 k-points) on 16 vCPUs (Intel Xeon).", "r²SCAN relaxation (54 atoms, 12 k-points, 6 steps): 42 s on 16 vCPUs (Intel Xeon).", "r²SCAN single point with band energies, 3 runs (54 atoms, 12 k-points): from 17 s (bands at 6 k-points) to 39 s (bands at 32 k-points) on 16 vCPUs, summing to 92 s.", "Together these used 73 vCPU-minutes."]}}